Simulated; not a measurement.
{"formula": "Ba4HfTi3O12", "space_group": "I4mm", "property": "core-level binding energy in X-ray photoemission", "of": {"line": "O 1s"}, "method": {"name": "HSE06 without the valence electrons' spin–orbit coupling, with a core electron taken out of one atom in a supercell of 80 atoms, and the valence electrons relaxed (ΔSCF)", "program": "dft", "known_error": "In our tests without moments, this calculation in HSE06 missed 25 measured lines of B to Ti by 0.45 eV on average, mostly on the low side."}, "notes": ["The hole leaves the supercell charged. The DFT code adds 0.39 eV for its periodic images, with the electrons' permittivity of 5.0 to 5.4 that it gives in r²SCAN.", "Counted from the valence band's top, an energy tells as much of that top as of the atom's charge, and a spectrum that is counted from the Fermi level would lie higher.", "The sites of O are numbered as the structure lists them, and a value without a site is the mean over its atoms.", "The energies are the calculation's own, with no measured line to set their scale. In the supercell, the DFT code's search for a lower state of the electrons was off. Satellites, vibrations and surfaces are left out.", "The remaining notes are on the crystal's structure and ground state.", "The gap in r²SCAN is typically 20 to 30% too narrow, by our tests."], "values": {"binding_energy_from_the_valence_band_top_eV": 526.31, "binding_energy_from_the_valence_band_top_by_site_eV": {"O1": 526.35, "O2": 526.4, "O3": 526.44, "O4": 526.09, "O5": 526.43}, "counted_from": "the valence band's top"}, "structure": {"cell": {"a": 8.061, "c": 8.185}, "sites": [["Ba", "8c", 0.2493, 0.2493, 0], ["Hf", "2a", 0, 0, 0.2527], ["Ti", "2a", 0, 0, 0.7507], ["Ti", "4b", 0, 0.5, 0.2377], ["O", "2a", 0, 0, 0.0001], ["O", "2a", 0, 0, 0.5129], ["O", "4b", 0, 0.5, 0.0154], ["O", "8d", 0.2496, 0, 0.7557], ["O", "8d", 0.2574, 0, 0.2584]], "relaxed_in": "r²SCAN", "starting_structure": "an ordered model of a disordered alloy, made by putting other elements into a structure from the Materials Project or the Crystallography Open Database and relaxing it with the learned potential PET-OMat"}, "ground_state": {"method": "r²SCAN", "program": "dft", "energy_above_hull_meV_per_atom": 8, "magnetic_order": "none"}, "notes_on_the_results": {"notes": ["The same calculation in plain r²SCAN gives a mean of 527.67 eV. Part of that difference is the core's own, and alike in all of the element's crystals."]}, "run_times": {"this_property": ["HSE06 single point (20 atoms, 16 k-points): 22 s on 16 vCPUs (AMD EPYC).", "r²SCAN DFPT permittivity and Born charges with their ground state (20 atoms, 4×4×4 k-mesh, further k-points of its own for the field's response): 19 s on 16 vCPUs (AMD EPYC).", "pydefect, image-charge correction: 2 s on 4 vCPUs (AMD EPYC).", "HSE06 ΔSCF core-level binding energy from a ground state and a spin-polarised core-hole run, 5 runs (80 atoms, 4 k-points): 13 to 28 min each on 32 vCPUs (AMD EPYC), summing to 1.8 h.", "r²SCAN single point (20 atoms, 16 k-points): 11 s on 4 vCPUs (AMD EPYC).", "r²SCAN ΔSCF core-level binding energy from a ground state and a spin-polarised core-hole run, 5 runs (80 atoms, 4 k-points): 68 to 79 s each on 16 vCPUs (AMD EPYC), summing to 6.0 min.", "Together these used 59 vCPU-hours."]}}